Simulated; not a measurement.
{"formula": "La(SH)2Br", "space_group": "P2_1/m", "property": "band gap", "method": {"name": "HSE06, without phonons or spin–orbit coupling, but for the values that name the coupling", "program": "dft", "known_error": "In our tests on 150 semiconductors to which it gave 1 to 4 eV, HSE06 missed the measured gap by 0.3 eV on average, and was up to about 1 eV too narrow in ionic ones."}, "structure": {"cell": {"a": 7.821, "b": 4.517, "c": 7.996, "beta": 118.52}, "sites": [["La", "2e", 0.1668, 0.25, 0.3322], ["H", "2e", 0.2611, 0.25, 0.8428], ["H", "2e", 0.6192, 0.25, 0.259], ["S", "2e", 0.0959, 0.25, 0.6761], ["S", "2e", 0.5934, 0.25, 0.4131], ["Br", "2e", 0.7873, 0.25, 0.9225]], "relaxed_in": "r²SCAN", "starting_structure": "a calculated one, made by putting other elements into a structure from the Materials Project or the Crystallography Open Database and relaxing it with the learned potential PET-OMat"}, "values": {"band_gap_eV": 3.68, "gap_type": "direct", "valence_top_at": "Γ", "conduction_bottom_at": "Γ", "least_direct_gap_eV": 3.68, "band_gap_with_spin_orbit_eV": 3.66}, "ground_state": {"method": "r²SCAN", "program": "dft", "energy_above_hull_meV_per_atom": 0, "band_gap_eV": 2.98, "magnetic_order": "none"}, "notes_on_the_results": {"notes": ["The gap with spin–orbit coupling is HSE06's, less the 0.02 eV that the coupling takes from the gap in r²SCAN on this structure."]}, "run_times": {"this_property": ["HSE06 single point with band energies (12 atoms, 45 k-points, bands at 8 k-points): 15 s on 16 vCPUs (AMD EPYC).", "r²SCAN+SOC single point with band energies (12 atoms, 45 k-points, with a search for the band edges over many further k-points): 8 s on 16 vCPUs (AMD EPYC).", "Together these used 6.1 vCPU-minutes.", "Of these, the runs added for a study of the band edges with spin–orbit coupling (methods run: r²SCAN+SOC) used 2.1 vCPU-minutes.", "A calculation may also rest on runs that weren't added for it."]}}